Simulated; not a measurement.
{"material": "bilayer La₂GeI₂ (group 166)", "family": "bilayers of layered halides, oxides and other crystals", "design": {"layer": "La2GeI2 (group 166)"}, "joint": "bilayer La₂GeI₂ (group 166)", "method": "Two layers in vacuum, at 0 K, with their atoms and lattice relaxed in r²SCAN+rVV10 (PAW, 500 eV, and 700 eV for the lattice). They are also pressed up to 1.2 Å closer and relaxed again, and the lower minimum is kept. Stiffnesses are those between the layers' centres of mass, with each plane of atoms free to move as a whole, and that for shear is the mean of two directions. The parted layers keep the joint's lattice. Where a crystal has two unlike gaps that alternate, only one is calculated. Band gaps are found on a k-mesh, where any spin–orbit shift is r²SCAN's, and any shift to HSE06 is interpolated from a mesh that may be coarser. Energies and forces have no spin–orbit coupling or dipole correction. No other stacking, magnetic order or charge-density wave is sought.", "check_against_measurements": {"summary": "The gap was compared with those of 43 bulk crystals (Crystallography Open Database), 36 of them with halogens outermost. On the 40 that gave a value it was 0.02 Å too wide on average, and 0.11 Å off in a change between two of them, against 1.0 Å for predicting none. Only three had gaps under 2 Å, which came out about 0.16 Å too narrow, and without them the error is 0.09 Å against 0.46. All but one had at most 8 atoms in a layer's cell, as only half of the list does. The comparison leaves out hydroxides, which are unchecked, and five layers with pnictogens outermost that had been compared earlier, one of which was 1.1 Å wider than its bulk crystal. The stiffnesses were compared with 13 crystals' each, nearly all from a bulk crystal's elastic constants or vibrations, which needn't be a bilayer's. A change in the shear stiffness was off by a factor of 2.3, against 2.7 for predicting none, and one in the normal stiffness by a factor of 2.6, which is no better than predicting none. Without that same pnictogen the factors are 1.5 and 1.9. The work of separation is unchecked.", "properties": {"gap between the layers": {"bar": "met", "least_change_taken_as_resolved": "0.35 Å"}}, "failed": {"normal stiffness": "an error in a change of 0.96 in the logarithm, against a bar of 0.25 and 0.88 for predicting no change"}}, "start": "The layers began as they lie in a measured crystal, of space group 166 (the Crystallography Open Database's entry 1535100; Mattausch et al., Zeitschrift für anorganische und allgemeine Chemie 631, 302, 2005). Their gap began at 3.35 Å. Once relaxed, they were pressed 1.2 Å closer and relaxed again, which led to the same energy, within 0.002 J/m².", "spins": "The calculation has no spin polarisation, since parallel spins didn't lower the energy of one layer, as it began, by over 5 meV a cell.", "k_mesh": [14, 14], "values": {"normal_stiffness_GPa_per_nm": 30.0, "breathing_mode_per_cm": 17.0, "breathing_mode_share_of_rigid_motion": 0.99, "shear_stiffness_GPa_per_nm": 9.1, "shear_modes_per_cm": [9.4, 9.4], "gap_between_outermost_nuclei_angstrom": 3.361, "nearest_atoms": "I–I", "nearest_distance_angstrom": 4.24, "work_of_separation_J_per_m2": 0.204, "rigid_pull_angstrom_and_J_per_m2": [[-0.3575, 0.0314], [-0.1775, 0.0065], [0.0025, 0.0], [0.1825, 0.0049], [0.3625, 0.0164], [0.5425, 0.0311], [0.7225, 0.047], [0.9025, 0.0626], [1.0825, 0.0774]], "one_layer_as_it_lies_in_the_joint": {"method": "HSE06 plus r²SCAN's spin–orbit shift", "band_gap_eV": 0.68}, "bilayer": {"method": "HSE06 plus r²SCAN's spin–orbit shift", "band_gap_eV": 0.67}}, "structure_before_relaxing": {"lattice_angstrom": [[4.465, 0.0, 0.0], [-2.2325, 3.8668, 0.0], [0.0, 0.0, 32.4]], "symbols": ["La", "I", "La", "Ge", "I", "La", "I", "La", "Ge", "I"], "positions_angstrom": [[0.0, 0.0, 12.459], [0.0, 2.578, 14.524], [0.0, 2.578, 9.078], [2.232, 1.289, 10.768], [0.0, 0.0, 7.013], [2.232, 1.289, 23.322], [0.0, 0.0, 25.387], [0.0, 0.0, 19.941], [0.0, 2.578, 21.632], [2.232, 1.289, 17.876]], "layer": [0, 0, 0, 0, 0, 1, 1, 1, 1, 1]}, "structure": {"lattice_angstrom": [[4.4692, 0.0, 0.0], [-2.2346, 3.8704, 0.0], [0.0, 0.0, 32.4]], "symbols": ["La", "I", "La", "Ge", "I", "La", "I", "La", "Ge", "I"], "positions_angstrom": [[0.0, 0.0, 12.458], [0.0, 2.58, 14.518], [0.0, 2.58, 9.095], [2.235, 1.29, 10.777], [0.0, 0.0, 7.032], [2.235, 1.29, 23.303], [0.0, 0.0, 25.365], [0.0, 0.0, 19.939], [0.0, 2.58, 21.62], [2.235, 1.29, 17.879]], "layer": [0, 0, 0, 0, 0, 1, 1, 1, 1, 1]}, "run_times": ["r²SCAN+rVV10 single points (5 atoms): 18 s on 4 vCPUs (Intel Xeon).", "r²SCAN+rVV10 single points (5 atoms): 16 s on 16 vCPUs (Intel Xeon).", "r²SCAN+rVV10 relaxation of the lattice in the DFT code, 2 runs (10 atoms): 52 to 94 s each on 16 vCPUs (AMD EPYC).", "r²SCAN+rVV10 relaxation (10 atoms): 9 s on 16 vCPUs (AMD EPYC).", "r²SCAN+rVV10 relaxation, 2 runs (5 atoms): 42 to 45 s each on 4 vCPUs (Intel Xeon).", "r²SCAN+rVV10 single points, 6 runs (10 atoms): 104 to 525 s each on 16 vCPUs (AMD EPYC).", "r²SCAN+rVV10 band edges, 4 runs (5 to 10 atoms): 8 to 10 s each on 16 vCPUs (AMD EPYC).", "r²SCAN spin–orbit band edges, 2 runs (5 to 10 atoms): 19 to 55 s each on 16 vCPUs (AMD EPYC).", "HSE06 band edges, 2 runs (5 to 10 atoms): 46 to 123 s each on 16 vCPUs (AMD EPYC)."]}